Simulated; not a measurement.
{"formula": "Ca2La2Rh3", "space_group": "R-3m", "property": "orbital make-up of the electronic states", "method": {"name": "r²SCAN, with Löwdin's projections of the states", "program": "our DFT code", "known_error": "In our tests on 61 crystals, our DFT code and VASP agreed within 0.05 eV on a centre and 1 point on a share nine times in ten, but another choice of orbitals often changes a share by 10 to 60% of itself, and typically moves a centre by 0.1 eV, or by 0.3 for an early metal's d and 0.7 for a metal's p."}, "notes": ["Our DFT code projects the states on free atoms' orbitals, made orthogonal by Löwdin's method, and our own script averages over energy, so counts and shares are approximate.", "A shell's centre is the mean energy of the middle 80% of its filled states, over all its element's atoms, and its marks are the means around their 10% and 90% points. Its count includes its share of the bonds, so a formally empty shell has one too.", "Energies are from the Fermi level, and states are counted down to −12 eV, or −17 for La 5d. A shell may have gaps between its marks, so its centre is a mean and needn't be a level. Weight in a distant band can pull a mark far out, and the centre too.", "Densities of states are of both spins, and are converged to about 5%, except beside narrow peaks and in dips. Those at the Fermi level are averaged over about 0.1 eV, so beside a steep edge they take in its tail.", "The rest of the states lies in shells that aren't named, such as most elements' outer s, or in no orbital, as between the atoms. Most metals' empty p shells aren't projected on, so their neighbours' counts and shares take in part of that weight.", "The empty d shell of Ca is projected on for the shares, and not for the counts.", "The d shells of Ca and La are wide enough to take in part of the neighbours' states, so their weight in the filled states and at the Fermi level can be too high.", "The f shell of La is empty in the free atom, so its count is mixed in from other states, and its weight in the filled states and at the Fermi level depends much on the projection."], "values": {"filled_shells": {"La 5d": {"electrons_per_atom": 2.3, "centre_eV": -2.28, "lower_mark_eV": -3.4, "upper_mark_eV": -0.5}, "La 4f": {"electrons_per_atom": 0.2, "centre_eV": -1.82, "lower_mark_eV": -2.9, "upper_mark_eV": -0.6}, "Rh 4d": {"electrons_per_atom": 8.5, "centre_eV": -2.04, "lower_mark_eV": -3.0, "upper_mark_eV": -1.1}}, "states_at_the_fermi_level_per_eV_per_atom": 0.46, "mean_states_per_eV_per_atom_in_ranges_from_the_fermi_level": {"−1.5 to 0 eV": 0.85, "−0.3 to 0 eV": 0.42, "0 to 0.3 eV": 0.51, "0 to 1.5 eV": 0.54}, "shares_at_the_fermi_level_percent": {"La 5d": 29, "Rh 4d": 21, "Ca 3d": 20, "La 4f": 3, "the rest": 27}, "states_at_the_fermi_level_per_eV_per_atom_of_its_element": {"Ca 3d": 0.32, "La 5d": 0.47, "La 4f": 0.042, "Rh 4d": 0.22}}, "structure": {"cell": {"a": 4.915, "c": 24.429}, "sites": [["Ca", "6c", 0, 0, 0.1281], ["La", "6c", 0, 0, 0.3796], ["Rh", "3a", 0, 0, 0], ["Rh", "6c", 0, 0, 0.2568]], "relaxed_in": "r²SCAN", "starting_structure": "a calculated one from the Alexandria database"}, "ground_state": {"method": "r²SCAN", "program": "our DFT code", "energy_above_hull_meV_per_atom": 62, "magnetic_order": "none"}, "notes_on_the_results": {"notes": ["Within 1.5 eV of the Fermi level the density of states, per eV and atom and averaged over about 0.1 eV, is highest (2.02) at the lower end of that range. Within 1.5 eV of the Fermi level it is lowest (0.39) at +0.45 eV."]}, "run_times": {"this_property": ["Our DFT code, r²SCAN single point with density of states, 2 runs (7 atoms, 9×9×9 k-mesh, 16×16×16 k-mesh for the density of states): 23 to 24 s each on 16 vCPUs (AMD EPYC).", "Of these, the runs added for the analysis of the shells (methods run: r²SCAN) used 6.1 vCPU-minutes.", "Of these, the runs added for the analysis of the Fermi level (methods run: r²SCAN) used 6.4 vCPU-minutes.", "A calculation may also rest on runs that weren't added for it."]}}